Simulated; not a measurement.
{"formula": "Y2RhSbO7", "space_group": "Imma", "property": "Seebeck coefficient against doping and temperature", "of": {"carriers": "holes"}, "method": {"name": "Boltzmann equation at a constant relaxation time, on r²SCAN's bands with spin–orbit coupling", "program": "The DFT code and BoltzTraP2 26.3.1", "known_error": "In our only tests with gaps over 1 eV in r²SCAN, on three oxides and TiCoSb, whose gaps reach 2.2 eV, it fell short of all 14 measured coefficients, typically by a third."}, "notes": ["BoltzTraP2 interpolated the bands from 126 k-points that symmetry leaves distinct, and misses further points near the edges by about 1 meV.", "Each mass is that of one parabolic band with as many holes and the same conductivity or Seebeck coefficient.", "The values without an axis are for grains of all orientations side by side.", "While one sign of carrier conducts, the coefficient depends on how the relaxation time changes with energy, and not on its length. The second set of values has scattering in proportion to the density of states, which in doped crystals missed measurements by more, nearly always falling short, and sometimes had the wrong sign.", "The highest power factor is sought among the dopings of 10¹⁷ to 10²¹ per cm³ that give the coefficient the carriers' own sign, and leave the Fermi level within 0.5 eV of the gap.", "Doping only moves the Fermi level in the static crystal's bands, which is crude at 10²¹ per cm³. Phonon drag and polarons are left out, and whether the crystal can be so doped or so heated isn't calculated.", "The remaining notes are on the crystal's structure and ground state.", "In our tests on compounds of Rh, Ir, Pd, Pt or Au with oxygen or a halogen, the gap in r²SCAN was typically 30 to 50% narrower than HSE06's, which may itself be too wide."], "caution": "Some of these results are doubtful; see the notes after them.", "structure": {"cell": {"a": 7.197, "b": 7.319, "c": 10.195}, "sites": [["Y", "4a", 0, 0, 0], ["Y", "4c", 0.25, 0.25, 0.25], ["Rh", "4d", 0.25, 0.25, 0.75], ["Sb", "4b", 0, 0, 0.5], ["O", "4e", 0, 0.25, 0.1286], ["O", "4e", 0, 0.25, 0.4232], ["O", "4e", 0, 0.25, 0.8486], ["O", "16j", 0.2056, 0.0332, 0.6261]], "relaxed_in": "r²SCAN", "starting_structure": "a guess, made by putting other elements into another crystal's structure, and relaxing or resizing it with learned potentials"}, "values": {"net_doping_per_cm3": [1e+18, 1e+19, 1e+20, 1e+21], "seebeck_coefficient_microvolt_per_K": {"300 K": [566, 368, 182, 55], "600 K": [657, 459, 265, 96], "900 K": [698, 506, 309, 122]}, "seebeck_coefficient_with_scattering_by_density_of_states_microvolt_per_K": {"300 K": [510, 314, 134, 13], "600 K": [597, 399, 206, 45], "900 K": [636, 449, 253, 73]}, "seebeck_coefficient_by_axis_microvolt_per_K": {"a": {"300 K": [570, 373, 187, 66], "600 K": [670, 472, 278, 113], "900 K": [718, 522, 326, 140]}, "b": {"300 K": [561, 364, 177, 39], "600 K": [642, 444, 249, 70], "900 K": [670, 483, 286, 93]}, "c": {"300 K": [562, 365, 178, 45], "600 K": [646, 448, 253, 78], "900 K": [680, 489, 292, 101]}}, "conductivity_over_relaxation_time_1e18_per_ohm_m_s": {"300 K": [0.016, 0.16, 1.6, 12], "600 K": [0.014, 0.14, 1.4, 11], "900 K": [0.012, 0.12, 1.1, 9.5]}, "conductivity_over_relaxation_time_by_axis_1e18_per_ohm_m_s": {"a": {"300 K": [0.022, 0.22, 2.2, 20], "600 K": [0.021, 0.21, 2.1, 19], "900 K": [0.019, 0.19, 1.8, 17]}, "b": {"300 K": [0.01, 0.1, 0.98, 6.8], "600 K": [0.0083, 0.083, 0.8, 5.6], "900 K": [0.0064, 0.064, 0.62, 4.5]}, "c": {"300 K": [0.015, 0.15, 1.5, 11], "600 K": [0.013, 0.13, 1.2, 9.1], "900 K": [0.01, 0.1, 0.98, 7.4]}}, "undoped_seebeck_coefficient_microvolt_per_K": {"900 K": -159}, "undoped_seebeck_coefficient_with_scattering_by_density_of_states_microvolt_per_K": {"900 K": -417}, "undoped_seebeck_coefficient_by_axis_microvolt_per_K": {"a": {"900 K": 266}, "b": {"900 K": -477}, "c": {"900 K": -305}}, "undoped_conductivity_over_relaxation_time_1e18_per_ohm_m_s": {"900 K": 0.0013}, "undoped_conductivity_over_relaxation_time_by_axis_1e18_per_ohm_m_s": {"a": {"900 K": 0.0014}, "b": {"900 K": 0.0012}, "c": {"900 K": 0.0014}}, "undoped_carriers_of_each_sign_per_cm3": {"900 K": 4.6e+16}, "fermi_level_below_the_valence_band_top_eV": {"300 K": [-0.11, -0.04, 0.03, 0.18], "600 K": [-0.27, -0.15, -0.02, 0.16], "900 K": [-0.46, -0.28, -0.1, 0.13]}, "conductivity_mass_in_electron_masses": {"300 K": [1.8, 1.8, 1.8, 2.3], "600 K": [2.0, 2.0, 2.1, 2.5], "900 K": [2.4, 2.4, 2.5, 3.0]}, "seebeck_mass_in_electron_masses": {"300 K": [1.7, 1.8, 1.8, 1.9], "600 K": [1.8, 1.8, 1.8, 1.7], "900 K": [1.7, 1.7, 1.7, 1.5]}, "highest_power_factor_over_relaxation_time_1e10_W_per_m_K2_s": {"300 K": 5.4, "600 K": 13, "900 K": 16}, "doping_at_that_power_factor_per_cm3": {"300 K": 2e+20, "600 K": 4e+20, "900 K": 5e+20}, "seebeck_coefficient_at_that_power_factor_microvolt_per_K": {"300 K": 136, "600 K": 158, "900 K": 176}, "gap_of_these_bands_eV": 1.36}, "ground_state": {"method": "r²SCAN", "program": "dft", "energy_above_hull_meV_per_atom": 0, "magnetic_order": "none"}, "notes_on_the_results": {"notes": ["The bands have a gap of 1.36 eV, against a gap of 1.36 eV without spin–orbit coupling.", "Within 0.3 eV of their top, the valence bands have maxima at the zone-boundary point k = (0, 0, 1) (one valley). Here k is in the reciprocal axes of the conventional cell. Valleys with a barrier of under 15 meV between them count as one.", "At 900 K and light doping, the undoped crystal's own electrons and holes shrink the second set's values, which then hang on the gap.", "The undoped values hang on the gap, and the coefficient above all on the assumption that electrons and holes have the same relaxation time. At 900 K they hold only for a perfect crystal, since a real one's defects can outnumber so few carriers. At 300 and 600 K the gap is too wide for the sums to give them."]}, "run_times": {"this_property": ["r²SCAN+SOC single point with band energies, 3 runs (22 atoms, 48 k-points): from 22 s (bands at 30 k-points) to 61 s (bands at 115 k-points) on 16 vCPUs (AMD EPYC), summing to 1.8 min.", "BoltzTraP2, band interpolation and Boltzmann transport (22 atoms, 10 bands, 126 irreducible k-points): 4 s on 4 vCPUs (Intel Xeon).", "BoltzTraP2, band interpolation and search for valleys (22 atoms, 10 bands, 126 irreducible k-points): 2 s on 4 vCPUs (Intel Xeon).", "Together these used 29 vCPU-minutes."]}}